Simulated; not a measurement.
{"formula": "Pd4Pt4Au", "space_group": "I4/mmm", "property": "plasma frequency and Fermi velocity", "method": {"name": "r²SCAN", "program": "The DFT code and BoltzTraP2 26.3.1", "known_error": "In our tests on 28 metals, its plasma frequencies missed the measured ones by 13% in the median and were mostly too high, most of all in the magnets Fe and FeSn, at 1.7 and 2.6 times the measured."}, "notes": ["BoltzTraP2 interpolated the bands from 2418 irreducible k-points. The sums over the Fermi surface are at 300 K, without spin–orbit coupling. The plasma frequency is Drude's, unscreened. All electrons are taken to have one mean free path λ, which isn't calculated. Correlations that make electrons heavier are left out.", "These are the figures of the magnetic order that is given, and can change much with that order."], "caution": "The crystal's structure or ground state is in some doubt; see the notes after the results.", "structure": {"cell": {"a": 8.351, "c": 3.966}, "sites": [["Pd", "8i", 0.3344, 0, 0], ["Pt", "8h", 0.3309, 0.3309, 0], ["Au", "2a", 0, 0, 0]], "relaxed_in": "r²SCAN", "starting_structure": "a calculated one from the Alexandria database"}, "values": {"plasma_frequency_eV": 6.02, "rms_fermi_velocity_1e5_m_per_s": 3.83, "resistivity_times_mean_free_path_1e-16_ohm_m2": 6.55, "lowest_plasma_frequency_eV": 5.89, "highest_plasma_frequency_eV": 6.08, "resistivity_times_mean_free_path_along_best_axis_1e-16_ohm_m2": 6.46, "resistivity_times_mean_free_path_along_worst_axis_1e-16_ohm_m2": 6.73, "spin_polarisation_of_current_percent": 7}, "ground_state": {"method": "r²SCAN", "program": "dft", "energy_above_hull_meV_per_atom": 57, "magnetic_order": "ferromagnetic", "kind_of_order_is_decided_in_this_method": false}, "notes_on_the_results": {"notes": ["The plasma frequency is 6.08 eV in the ab plane and 5.89 along c, with a root mean square of 6.02.", "The resistivity times λ is 6.46 × 10⁻¹⁶ Ω m² in the ab plane and 6.73 along c, with a harmonic mean of 6.55.", "The mean plasma frequency is 4.40 eV for the majority spin and 4.11 eV for the minority spin, which add in squares. In these sums the two spins have 0.46 and 0.98 states per eV and atom, with root-mean-square velocities of 4.95 and 3.17 × 10⁵ m/s. With one relaxation time, the current's spin polarisation is 7%, in favour of the majority spin.", "The remaining notes are on the crystal's structure and ground state.", "The magnetic order is undecided, since the lowest states are too close to rank with confidence. DFT often gives a metal weak moments that the real one lacks, so this one's may not be real.", "The moments vanish in a run with spin–orbit coupling, so the magnetic order that is given may exist only without it."]}, "run_times": {"this_property": ["r²SCAN single point with band energies, 16 runs (9 atoms, 648 k-points, spin-polarised): from 14 s (bands at 78 k-points) to 44 s (bands at 320 k-points) on 16 vCPUs (AMD EPYC), summing to 6.9 min.", "BoltzTraP2, band interpolation and Boltzmann transport, 5 runs (9 atoms, 22 bands): from 29 s (159 irreducible k-points) to 78 s (2,418 irreducible k-points) on 4 vCPUs (AMD EPYC), summing to 3.7 min.", "Together these used 2.1 vCPU-hours."]}}